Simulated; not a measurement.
{"formula": "Fe2P3S", "space_group": "Pm", "property": "band gap", "method": {"name": "HSE06, without phonons or spin–orbit coupling", "program": "dft", "known_error": "In our tests HSE06 left no gap in two magnets that are measured to have one of about 1 eV or more."}, "notes": ["The calculation keeps the crystal's symmetry, so it could miss a gap that needs orbitals or charges to order, or atoms to pair.", "The remaining notes are on the crystal's structure and ground state.", "r²SCAN can give a metal moments that are too large, or that the real one lacks, and can choose the wrong order."], "caution": "The crystal's structure or ground state is in some doubt; see the notes after the results.", "values": {"band_gap_eV": 0.0}, "structure": {"cell": {"a": 4.801, "b": 2.915, "c": 5.587, "beta": 90.3}, "sites": [["Fe", "1a", 0, 0, 0], ["Fe", "1b", 0.495, 0.5, 0.4967], ["P", "1a", 0.1712, 0, 0.6271], ["P", "1a", 0.8221, 0, 0.3699], ["P", "1b", 0.6775, 0.5, 0.8622], ["S", "1b", 0.322, 0.5, 0.1233]], "relaxed_in": "r²SCAN", "starting_structure": "a calculated one from the Open Quantum Materials Database"}, "ground_state": {"method": "r²SCAN", "program": "dft", "energy_above_hull_meV_per_atom": 44, "band_gap_eV": 0.0, "magnetic_order": "ferrimagnetic", "kind_of_order_is_decided_in_this_method": false}, "notes_on_the_results": {"notes": ["Neither spin has a gap at the Fermi level in HSE06.", "The remaining notes are on the crystal's structure and ground state.", "The magnetic order is undecided, since the lowest states are too close to rank with confidence."]}, "run_times": {"this_property": ["HSE06 single point with band energies, 2 runs (6 atoms, 200 k-points, bands at 7 k-points, spin-polarised): 30 to 35 s each on 16 vCPUs (AMD EPYC).", "PBEsol+U single point, 6 runs (6 atoms, 45 k-points, spin-polarised): 7 to 10 s each on 4 vCPUs (AMD EPYC), summing to 48 s.", "PBEsol+U search for the lowest filling of the orbitals (6 atoms, 45 k-points, spin-polarised, light settings): 14 s on 4 vCPUs (AMD EPYC).", "Together these used 21 vCPU-minutes."]}}